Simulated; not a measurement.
{"formula": "Sr2ScSbO6", "space_group": "P2_1/c", "property": "point defect", "of": {"defect": "Sc vacancy"}, "method": {"name": "HSE06 supercell at one k-point, with the atoms held where r²SCAN left them after a search in PBEsol, and corrected for its size", "program": "VASP 6.6.1, with our DFT code for the band gap and the permittivities, and pydefect 0.10.1 for the correction", "known_error": "This sort of defect wasn't checked systematically, but donors' levels deeper than 0.1 eV were 0.3 eV from measured ones on average, and anion vacancies' 0.5 eV; it binds localised holes less deeply than our study in r²SCAN, by up to 2 eV in the widest gaps."}, "notes": ["Charges from +3 to −3 were calculated, in a supercell of 80 atoms whose images lie 11.4 Å apart. There, at one mean-value k-point, away from Γ, VASP relaxed 57 defect structures with PBEsol, and then, with r²SCAN, the best at each charge that the defect held. A relaxation stops, often at its first step in the second functional, once it is predicted to gain under 4 meV more in the first or 8 meV in the second, and that gain is counted. One that runs out of steps may have up to 50 meV left. The size correction (after Kumagai and Oba) uses a static permittivity of 18 to 21 by axis.", "Only the nearest neighbours are listed, so longer bonds may be left out.", "The remaining notes are on the crystal's structure and ground state.", "The gap in r²SCAN is typically 20 to 30% too narrow, by our tests."], "caution": "Some of these results are doubtful; see the notes after them.", "structure": {"cell": {"a": 5.7, "b": 5.689, "c": 9.848, "beta": 125.3}, "sites": [["Sr", "4e", 0.254, 0.0167, 0.7503], ["Sc", "2a", 0, 0, 0], ["Sb", "2d", 0.5, 0, 0.5], ["O", "4e", 0.2001, 0.0074, 0.2568], ["O", "4e", 0.2641, 0.7212, 0.0296], ["O", "4e", 0.3098, 0.2333, 0.0297]], "relaxed_in": "r²SCAN", "starting_structure": "a calculated one from the Materials Project"}, "values": {"host_band_gap_eV": 5.71, "stable_charges": null, "transition_levels": [{"charges": "+3/+1", "above_valence_band_eV": 0.87, "below_conduction_band_eV": 4.84}, {"charges": "+1/0", "above_valence_band_eV": 1.28, "below_conduction_band_eV": 4.43}, {"charges": "0/-3", "above_valence_band_eV": null, "below_conduction_band_eV": null}]}, "ground_state": {"method": "r²SCAN", "program": "our DFT code", "energy_above_hull_meV_per_atom": 0, "magnetic_order": "none"}, "notes_on_the_results": {"notes": ["VASP then ran HSE06 on eight of the defect's structures and on the perfect cell, with the atoms held. Those are the states that were stable in r²SCAN or might become so, and the hybrid hasn't tested any other charge. The valence-band top is the perfect cell's highest level, moved by r²SCAN's step from its k-point to the true top, and the gap of 5.7 eV is HSE06's by our DFT code. These values leave out spin–orbit coupling, which hardly changes the ground state's gap.", "The study in r²SCAN has these doubts. The closed shell at a charge of −1 came out unstable beside a stable open one, from whose structure it wasn't started. So a lower form or spin of it may have been missed, and its energy and levels aren't settled. With the Fermi level at the valence-band top, Sb on Sc's site and a distant vacancy of Sb together may cost less, so there this vacancy may turn into such a pair. By this method a hole also traps itself in the perfect crystal, by 0.47 eV, so no more than the rest of its depth binds it to the defect. The hybrid ran only on its structures, so a level beside a charge of −1 isn't settled here either.", "A hybrid can put a charge's structures and spins in another order than r²SCAN does, and tends to favour bonds between anions. So any other one that r²SCAN had relaxed was to be repeated too, if by r²SCAN's differences of energy it would come within 0.2 eV of being stable in HSE06, or within 0.8 eV where it has more such bonds than r²SCAN's choice. That added two runs, at a charge of +1 and 0, but none of them changes the stable states.", "As the Fermi level rises through the gap, the defect's charge seems to go from +3 to +1, then 0, then −3. (+3/+1) lies 0.87 eV above the valence-band top and 4.84 eV below the conduction-band bottom. It takes more than one electron at once (negative U), and there the charge +2 lies 0.13 eV higher. (+1/0) lies 1.28 eV above the valence-band top and 4.43 eV below the conduction-band bottom. (0/−3) isn't settled, and came out 1.34 eV above the valence-band top and 4.36 eV below the conduction-band bottom. It takes more than one electron at once (negative U), and there the charge −1 lies 0.53 eV higher and −2 lies 0.25 eV higher.", "At a charge of −3, its 6 nearest O (at first 2.09 Å away) move about 0.1 Å outwards. At a charge of 0, with one unpaired electron and 62% of the atoms' spin on one O, one O atom nearby moves 1.5 Å, and then has 1 O at 1.37 Å. At a charge of +1, one O atom nearby moves 1.9 Å, and then has 2 O at 1.47 to 1.49 Å. At a charge of +3, one O atom nearby moves 2.0 Å, into the empty site, and then has 2 O at 1.42 to 1.51 Å, while one other O atom moves 1.5 Å, and 4 atoms have between them formed 3 O–O bonds of 1.42 to 1.51 Å.", "At a charge of 0, HSE06 leaves a force of 1.9 eV/Å, net of any in the perfect cell, on an atom, so that state might gain up to some tenths of an eV by relaxing. With self-interaction taken out, the study in r²SCAN traps a hole 1.52 eV from the valence-band top, at a charge of −2. Methods can differ by half an eV or more on such a carrier, even on one structure.", "Where this defect's charge is +3, +2 or +1, an atom has left its site, or a carrier lies some way off, so the defect has no clear centre. The size correction's point charge is then put at whichever of several places, among the defect's parts, makes the correction largest. One point charge describes so extended a defect only roughly, so those energies and their levels are less sure.", "At a charge of +3 and +1 at least one starting structure didn't settle, or rearranged the whole cell, and is left out. At a charge of −1 or above, the vacancy's holes can bond the anions around it in many ways. So further starting structures brought those anions together, or moved one towards the empty site. The most promising new structures, if any, were also relaxed in r²SCAN, and count where it finds them clearly lower. A still lower one isn't ruled out.", "HSE06 often makes so wide a gap too narrow, by a few tenths of an eV or, in the widest, by over 2 eV, so levels may lie further from one edge or both than is given, and one just inside the true gap may be missed."]}, "run_times": {"this_property": ["Our DFT code, r²SCAN single point (20 atoms, 36 k-points): 11 s on 4 vCPUs (Intel Xeon 6975P-C).", "Our DFT code, HSE06 single point with band energies (20 atoms, 24 k-points, bands at 3 k-points): 95 s on 16 vCPUs (Intel Xeon).", "Our DFT code, r²SCAN single point with band energies (20 atoms, 80 k-points, bands at 4 k-points): 30 s on 4 vCPUs (Intel Xeon).", "Our DFT code, r²SCAN DFPT Γ-point phonons, permittivity and Born charges with their ground state (20 atoms, 36 k-points, further k-points of its own for the field's response): 43 s on 16 vCPUs (AMD EPYC).", "pydefect, finite-size charge corrections, 77 runs: 2 to 4 s each on 4 vCPUs, summing to 3.1 min.", "Its runs, timed or not, include those on the perfect crystal, and the semilocal search for the defect's structures."]}}